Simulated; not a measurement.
{"formula": "CdCl2", "space_group": "R-3m", "property": "relaxed structure and ground state", "method": {"name": "revPBE+D3", "program": "dft", "in_general": "The crystal is relaxed with density functional theory in a plane-wave PAW code, using revPBE+D3, with spin. That is revPBE, a GGA functional, with the D3(BJ) correction for dispersion forces. DFT starts from a learned potential's guess (PET-MAD or PET-OMat) where that lies near the starting structure, and from the starting structure too where the guess goes far. A few collinear magnetic orders are tried wherever a moment survives, and the relaxation keeps the starting symmetry unless such an order lowers it. All this is at 0 K, for perfectly ordered crystals, without zero-point energy, spin–orbit coupling or a Hubbard U."}, "structure": {"cell": {"a": 3.854, "c": 17.342}, "sites": [["Cd", "3a", 0, 0, 0], ["Cl", "6c", 0, 0, 0.2497]], "relaxed_in": "revPBE+D3", "starting_structure": "a measured one from the Crystallography Open Database", "before_relaxation": {"space_group": "R-3m", "cell": {"a": 3.853, "c": 17.458}, "sites": [["Cd", "3a", 0, 0, 0], ["Cl", "6c", 0, 0, 0.25]]}}, "values": {"volume_Å3_per_atom": 24.79, "density_g_per_cm3": 4.09, "formation_energy_eV_per_atom": -1.203, "band_gap_eV": 3.56, "least_direct_gap_eV": 3.75, "magnetic_order": "none"}, "measured": ["Measured at an unlisted temperature: a = 3.853 Å and c = 17.458 Å (Zeitschrift für Kristallographie 74, 546, 1930; COD 1011332). Cells that old were often given in kX units, and so may be 0.2% too short. The relaxed volume is 0.6% smaller. In the measured cell, the relaxed fractional coordinates put every atom within 0.01 Å of its measured place."], "notes_on_the_results": {"notes": ["Relaxed CdCl₂: space group R-3m, 3 atoms in the primitive cell, 24.79 Å³ per atom, 4.09 g/cm³", "Neighbours: Cd has 6 Cl at 2.66 Å [CdCl₆ octahedron, angles 87 to 93°]. Cl has 3 Cd at 2.66 Å. The shortest Cd–Cd distance is 3.85 Å.", "The strongest bonds, judged by their lengths, form layers, and the shortest contact between those is Cl–Cl at 3.64 Å.", "Formation energy: −1.203 eV per atom, from hcp Cd (space group P6_3/mmc) and Cl₂ molecules.", "Magnetism: no moments survive from a start with parallel spins.", "Band gap (revPBE+D3): 3.56 eV, indirect, from the zone-boundary point k = (0, 0.5, 1) to Γ. The least direct gap is 3.75 eV, at Γ. Here k is in the reciprocal axes of the conventional cell."]}, "run_times": {"this_calculation": ["revPBE+D3 single point (3 atoms, 108 k-points, spin-polarised): 3 s on 4 vCPUs (AMD EPYC).", "revPBE+D3 relaxation, 2 runs (3 atoms): 8 s (108 k-points, 7 steps) and 10 s (500 k-points, 6 steps) on 4 vCPUs (AMD EPYC).", "revPBE+D3 single point with band energies, 2 runs (3 atoms, 196 k-points): 1 s (bands at 17 k-points) and 3 s (bands at 98 k-points) on 4 vCPUs (AMD EPYC).", "s-dftd3, D3 dispersion energies at several volumes (3 atoms): 1 s on 4 vCPUs (Intel Xeon).", "Together these used 1.7 vCPU-minutes."]}}